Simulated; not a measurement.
{"title": "HCl breaking the Si–O back bond of (*O)₂Si(OH)₂, on α-quartz SiO₂(0001) with 9.7 geminal silanols per nm²", "sort": "cleavage of a back bond", "process": "chemical etching, by neutral molecules or atoms in a vacuum, with no ions, light or solvent", "equation": "(*O)₂Si(OH)₂ + HCl(g) → (*O)SiCl(OH)₂ + *OH", "notation": "A star marks an atom that is bound to the rest of the solid, a dot a dangling bond, and (g) one molecule or atom in the gas.", "surface": "α-quartz SiO₂(0001) with 9.7 geminal silanols per nm².", "molecules": ["HCl, hydrogen chloride"], "series": [{"series": "A molecule breaks one of a surface atom's bonds (the proton's relay: none; the surface: α-quartz SiO₂(0001) with 9.7 geminal silanols per nm²; the site: 1; the bond: to *O (a back bond); the atom's end groups: (OH)₂; the atom's bonds to the solid: 2)", "what_changes": "the etchant", "here": "HCl"}, {"series": "A molecule breaks one of a surface atom's bonds (the etchant: HCl; the proton's relay: none; the surface: α-quartz SiO₂(0001) with 9.7 geminal silanols per nm²; the site: 1; the bond: to *O (a back bond); the atom's bonds to the solid: 2)", "what_changes": "the atom's end groups", "here": "(OH)₂"}, {"series": "A molecule breaks one of a surface atom's bonds (the etchant: HCl; the proton's relay: none; the atom's end groups: (OH)₂; the atom's bonds to the solid: 2; the kind of bond: one to the solid)", "what_changes": "the surface and its site", "here": "α-quartz SiO₂(0001) with 9.7 geminal silanols per nm²; site 1; (*O)₂Si(OH)₂; bond to *O (a back bond)"}], "method": {"slab": "The slab was cut from the bulk crystal, with five planes of Si. Its lowest layers are held at the bulk's places, and their cut bonds are capped with OH. Its top was annealed with the learned potential PET-MAD-S 1.6, and r²SCAN+rVV10 then chose among several forms. For this record DFT relaxed all but the 56 held atoms of the slab's 147 (Si₃₅H₂₈O₈₄), in a periodic cell of 12.88 by 12.88 Å at 120° (1.44 nm²) that is 25 Å high.", "dft": "Plane-wave PAW DFT, with a cutoff of 540 eV (around which the plane waves fade out), the Γ point alone, Gaussian smearing of 0.01 eV and a dipole correction. Each gas is one molecule in a box, at the same cutoff. Structures were converged on r²SCAN+rVV10's own forces, to 0.03 eV/Å unless a doubt says otherwise, by our optimiser, in which a learned potential only chooses the next point. Each energy is then a single point with a search for lower electronic states, magnetic ones included. The values in HSE06-D3(BJ), rev-vdW-DF2, RPBE and ωB97M-V are such single points on r²SCAN+rVV10's structures, and not those methods' own minima or saddles. RPBE has no dispersion term, so can put a state that dispersion binds, as it does a large adsorbed molecule, far too high.", "search": "Paths were searched with the potential PET-MAD (PET-MAD-S 1.6, learned from r²SCAN without spin), with D3(BJ) added. From 2 choices of reacting atoms it relaxed 179 poses with the bonds half made, tried to climb from 27 of them to saddles, and drove the bonds from 16 other starts, and found 19 paths, repeats included. 4 of the lowest paths were then tried in DFT. The record gives one that runs downhill from the gas if there is one, and otherwise the lowest, preferring those without side reactions. Each saddle has a negative curvature in DFT, and was followed down on both sides. A lower path, or another reaction altogether, may exist. Any barrier between the gas and the path's start wasn't searched for in DFT. Beside those counts, a second search from 38 new starts, with another learned potential, offered DFT two further paths. The lowest product was also sought by a second search, from new starts.", "clusters": "A value “on a cluster” is the slab's in ωB97M-V, plus the named method's less ωB97M-V's on H7ClO4Si2, which is cut from each structure around the reacting atoms, with H on its 4 cut bonds. A gas is its own cluster. Those runs are the DFT code's, all-electron and scalar-relativistic, with the functionals in x2c-TZVPPall with added diffuse functions, and with no counterpoise correction. CCSD(T) is on restricted Hartree–Fock orbitals, with a frozen core and frozen natural orbitals, in x2c-TZVPPall, and MP2 adds the step to x2c-QZVPPall with diffuse functions, without extrapolating. Whatever the cluster leaves out, such as most of a molecule's binding by dispersion, stays the hybrid's. As a test of the cut, the change from r²SCAN+rVV10 to ωB97M-V in the barrier differs by 0.02 eV between cluster and slab, or 1% of that value. The lowest product has a cluster of its own, around its reacting atoms and any other changed bonds, which is cut from the surface before the step too. No test of that cut is given.", "zero_point_terms": "They are harmonic, from the vibrations of 10 atoms at and around the reacting bonds, with all the others held.", "warnings": "The optimiser's points go through the program's interface for dynamics, which can warn of a trajectory's energy whenever the search jumps to an unrelated structure. A real change of electronic state at a given structure shows against its single point, and is then listed as a doubt."}, "known_errors": ["Where 17 saddles from the same search were set against experiments, mostly for small molecules on silicon and metals, r²SCAN+rVV10's energy from the gas was off by 0.38 eV on average (70% of their mean size), and too low in 16. Against seven measured activation energies of eliminations from silanes, halodisilanes and germanes in the gas, r²SCAN+rVV10 with zero-point terms was off by 0.18 eV on average (8%), and missed our mark on the changes between like reactions (0.28 eV off, or about 100% of their mean size). On those molecules ωB97M-V (7%) and CCSD(T) (5%) met our marks. The highest step of one atom's removal didn't predict the measured activation energies of eight whole etches of Si and SiO₂, and missed our mark. Three of those, all by halogens or their atoms, had a stage for which no path to a stable product was found, and the other five were off by 0.8 eV on average (about 80%).", "In a random 44 steps with a whole barrier, a harder search from another seed moved that by a mean 0.04 eV (3%), and lowered no highest saddle by over 0.05 eV, but in two it found only a barrier 0.3 or 0.5 eV (5 or 48%) higher. Of eight with a partial or stray path, it lowered one by 1.05 eV (75% of those barriers' mean). Of 11 with no barrier, it gave a saddle in one. ", "Energies are electronic ones, extrapolated to no smearing, with no zero-point, thermal or entropy terms and no spin–orbit coupling. They hold for this slab and coverage, and the slab's size wasn't varied for this case."], "reacting_bonds": {"mechanism_searched": "The reacting Si atom gains Cl, and the O atom from which it parts gains H.", "site_and_mechanism": "directly", "bonds_to_form": ["Si85–Cl148", "O78–H149"], "bonds_to_break": ["Cl148–H149", "Si85–O78"]}, "outcome": "One saddle was found on the path.", "values": [{"quantity": "barrier", "definition": "The energy of the saddle less that of the path's start.", "eV": {"r²SCAN+rVV10": 1.71, "CCSD(T) on a cluster": 1.85, "HSE06-D3(BJ)": 1.75, "rev-vdW-DF2": 1.72, "RPBE": 1.96, "ωB97M-V": 1.72}, "agreement": "The slab's 4 methods with dispersion span 0.04 eV, or 2% of r²SCAN+rVV10's value.", "zero_point_term_to_add_eV": {"r²SCAN+rVV10": 0.08}}, {"quantity": "saddle's energy from the gas", "definition": "The energy of the saddle less that of the reactants apart. It's negative where the saddle lies below the gas's level.", "eV": {"r²SCAN+rVV10": 1.43, "CCSD(T) on a cluster": 1.6, "HSE06-D3(BJ)": 1.5, "rev-vdW-DF2": 1.5, "RPBE": 2.03, "ωB97M-V": 1.46}, "agreement": "The slab's 4 methods with dispersion agree on the sign, and span 0.07 eV, or 5% of r²SCAN+rVV10's value. RPBE, without dispersion, has the same sign as r²SCAN+rVV10.", "zero_point_term_to_add_eV": {"r²SCAN+rVV10": 0.13}}, {"quantity": "reverse barrier", "definition": "The energy of the saddle less that of the path's end.", "eV": {"r²SCAN+rVV10": 0.49, "CCSD(T) on a cluster": 0.54, "HSE06-D3(BJ)": 0.5, "rev-vdW-DF2": 0.45, "RPBE": 0.62, "ωB97M-V": 0.47}, "agreement": "The slab's 4 methods with dispersion span 0.05 eV, or 10% of r²SCAN+rVV10's value.", "zero_point_term_to_add_eV": {"r²SCAN+rVV10": 0.01}}, {"quantity": "largest rise", "definition": "Each method's own largest rise from one state to a later one, between the reactants and the products, among the states that it calculated. In r²SCAN+rVV10 it's from the path's start to the saddle.", "eV": {"r²SCAN+rVV10": 1.71, "CCSD(T) on a cluster": 1.85, "HSE06-D3(BJ)": 1.75, "rev-vdW-DF2": 1.72, "RPBE": 2.03, "ωB97M-V": 1.72}, "agreement": "The slab's 4 methods with dispersion span 0.04 eV, or 2% of r²SCAN+rVV10's value.", "zero_point_term_to_add_eV": {"r²SCAN+rVV10": 0.08}}, {"quantity": "adsorption energy", "definition": "The energy of the path's start less that of the reactants apart. It's negative where the gas binds, before it reacts. Only places near the reacting sites were searched.", "eV": {"r²SCAN+rVV10": -0.29, "RPBE": 0.07, "ωB97M-V": -0.26}, "zero_point_term_to_add_eV": {"r²SCAN+rVV10": 0.05}}, {"quantity": "reaction energy", "definition": "The energy of the path's end less that of the reactants apart. It's negative where the step releases energy. The product is the minimum in which this path ends, and may not be the lowest.", "eV": {"r²SCAN+rVV10": 0.94, "CCSD(T) on a cluster": 1.06, "HSE06-D3(BJ)": 1.0, "rev-vdW-DF2": 1.05, "RPBE": 1.41, "ωB97M-V": 0.99}, "agreement": "The slab's 4 methods with dispersion agree on the sign, and span 0.11 eV, or 12% of r²SCAN+rVV10's value. RPBE, without dispersion, has the same sign as r²SCAN+rVV10.", "zero_point_term_to_add_eV": {"r²SCAN+rVV10": 0.12}}, {"quantity": "reaction energy to the lowest product found", "definition": "The same equation's energy, to the lowest product of a separate search over sites and conformers, which a learned potential proposed and DFT relaxed. No path to that product was calculated. This case's series take this value. Its route or site: directly. In it O77 is bonded to H149 and Si70; Si85 is bonded to O78, O120, O140 and Cl148; Cl148 is bonded to Si85; H149 is bonded to O77.", "eV": {"r²SCAN+rVV10": 0.33, "CCSD(T) on a cluster": 0.45, "HSE06-D3(BJ)": 0.4, "rev-vdW-DF2": 0.42, "RPBE": 0.74, "ωB97M-V": 0.36}, "agreement": "The slab's 4 methods with dispersion agree on the sign, and span 0.09 eV, or 27% of r²SCAN+rVV10's value. RPBE, without dispersion, has the same sign as r²SCAN+rVV10."}], "rate_constants": {"about": "log₁₀ of rates in s⁻¹ over one saddle at one site, by harmonic transition-state theory. Each takes its method's energies, and r²SCAN+rVV10's quantum vibrations of the atoms that the zero-point terms cover, with those under 50 cm⁻¹ raised to that. The spread is that of the methods with dispersion. It isn't the whole error, since tunnelling, other paths, anharmonic motion and the other atoms' entropy are left out. None is given where a barrier is too low for the theory, or from a molecule that the method binds by under 3kT. They haven't been checked against measurements, and aren't rates of growth or etching.", "tables": [{"of": "From the gas over the saddle. It's for a free site and an ideal gas at 1 Torr, and holds while adsorbed molecules mostly desorb again. None is given where they would mostly fill the site.", "rates": [{"celsius": 25, "log10_per_second": {"r²SCAN+rVV10": -24.0, "CCSD(T) on a cluster": -26.9, "HSE06-D3(BJ)": -25.2, "rev-vdW-DF2": -25.1, "RPBE": -34.2, "ωB97M-V": -24.5}, "spread_in_decades": 2.9}, {"celsius": 250, "log10_per_second": {"r²SCAN+rVV10": -12.8, "CCSD(T) on a cluster": -14.4, "HSE06-D3(BJ)": -13.5, "rev-vdW-DF2": -13.4, "RPBE": -18.6, "ωB97M-V": -13.1}, "spread_in_decades": 1.6}, {"celsius": 600, "log10_per_second": {"r²SCAN+rVV10": -6.7, "CCSD(T) on a cluster": -7.7, "HSE06-D3(BJ)": -7.1, "rev-vdW-DF2": -7.1, "RPBE": -10.2, "ωB97M-V": -6.9}, "spread_in_decades": 1.0}]}, {"of": "From the path's start over the saddle. The molecule can desorb instead, so this doesn't rank gases by how readily they react.", "rates": [{"celsius": 25, "log10_per_second": {"r²SCAN+rVV10": -18.8, "CCSD(T) on a cluster": -21.1, "HSE06-D3(BJ)": -19.5, "rev-vdW-DF2": -18.8, "RPBE": null, "ωB97M-V": -18.9}, "spread_in_decades": 2.3}, {"celsius": 250, "log10_per_second": {"r²SCAN+rVV10": -5.9, "CCSD(T) on a cluster": -7.2, "HSE06-D3(BJ)": -6.3, "rev-vdW-DF2": -5.9, "RPBE": null, "ωB97M-V": -5.9}, "spread_in_decades": 1.3}, {"celsius": 600, "log10_per_second": {"r²SCAN+rVV10": 1.0, "CCSD(T) on a cluster": null, "HSE06-D3(BJ)": null, "rev-vdW-DF2": null, "RPBE": null, "ωB97M-V": null}}]}, {"of": "Backwards from the path's end over the saddle.", "rates": [{"celsius": 25, "log10_per_second": {"r²SCAN+rVV10": 3.6, "CCSD(T) on a cluster": 2.8, "HSE06-D3(BJ)": 3.5, "rev-vdW-DF2": 4.3, "RPBE": 1.5, "ωB97M-V": 4.0}, "spread_in_decades": 1.5}, {"celsius": 250, "log10_per_second": {"r²SCAN+rVV10": 7.2, "CCSD(T) on a cluster": 6.8, "HSE06-D3(BJ)": 7.1, "rev-vdW-DF2": 7.6, "RPBE": 6.0, "ωB97M-V": 7.4}, "spread_in_decades": 0.8}, {"celsius": 600, "log10_per_second": {"r²SCAN+rVV10": 9.1, "CCSD(T) on a cluster": 8.8, "HSE06-D3(BJ)": 9.1, "rev-vdW-DF2": 9.3, "RPBE": 8.4, "ωB97M-V": 9.2}, "spread_in_decades": 0.5}]}]}, "states": {"about": "All of these are r²SCAN+rVV10's, unless a key names another method. An atom's number is its place in the cell, and a bonded neighbour is any atom within about 1.3 times the sum of the covalent radii, which at a saddle can be a mere contact. Energies count from the surface before the step, with any arriving gas far away. An imaginary wavenumber is from DFT's curvature along a direction that the optimiser's model gave, so its size is a lower limit. Stiff vibrations are the harmonic ones above 1300 cm⁻¹, of the atoms around the reacting bonds alone. A slab's gap and edges are those of the whole thin slab at its k-points, surface states and underside included, so they aren't the material's own. Where a molecule has no bound empty level, its LUMO is a state of its box. The dipole is the whole cell's, and is positive where its positive end is on top.", "in_order": [{"state": "the surface before the step", "is": "a minimum", "lengths_Å": {"Si85–O78": 1.62}, "stiff_vibrations_per_cm": [3461, 3602], "bonded_neighbours_Å": {"O78": "Si66 1.62, Si85 1.62", "Si85": "O140 1.62, O78 1.62, O77 1.62, O120 1.64"}, "bader_charges_e": {"O78": -1.68, "Si85": 3.35}, "gap_eV": {"r²SCAN+rVV10": 6.47, "HSE06-D3(BJ)": 7.65}, "band_edges_from_the_vacuum_eV": {"r²SCAN+rVV10": {"highest_filled": -8.38, "lowest_empty": -1.91}, "HSE06-D3(BJ)": {"highest_filled": -9.3, "lowest_empty": -1.64}}, "dipole_e_Å": -0.06, "angles_deg": {"Si85–O78–Si66": 138}}, {"state": "the arriving gas", "is": "a molecule of HCl", "lengths_Å": {"Cl148–H149": 1.28}, "stiff_vibrations_per_cm": [2974], "bonded_neighbours_Å": {"Cl148": "H149 1.28", "H149": "Cl148 1.28"}, "bader_charges_e": {"Cl148": -0.29, "H149": 0.29}, "homo_lumo_gap_eV": {"r²SCAN+rVV10": 7.77, "HSE06-D3(BJ)": 8.29}}, {"state": "the path's start", "is": "a minimum", "energy_eV": -0.29, "lengths_Å": {"Si85–Cl148": 3.71, "O78–H149": 3.18, "Cl148–H149": 1.29, "Si85–O78": 1.61}, "stiff_vibrations_per_cm": [2785, 3434, 3542], "bonded_neighbours_Å": {"O78": "Si85 1.61, Si66 1.62", "Si85": "O78 1.61, O140 1.61, O77 1.62, O120 1.65", "Cl148": "H149 1.29", "H149": "Cl148 1.29"}, "bader_charges_e": {"O78": -1.68, "Si85": 3.35, "Cl148": -0.35, "H149": 0.34, "sum over the atoms from the gas": 0.0}, "gap_eV": {"r²SCAN+rVV10": 6.39, "HSE06-D3(BJ)": 7.38}, "dipole_e_Å": -0.13}, {"state": "the saddle", "is": "a saddle", "energy_eV": 1.43, "lengths_Å": {"Si85–Cl148": 2.22, "O78–H149": 0.98, "Cl148–H149": 2.63, "Si85–O78": 2.03}, "angles_deg": {"H149–Cl148–Si85": 60, "O78–Si85–Cl148": 79, "Cl148–H149–O78": 85, "Si85–O78–H149": 103}, "imaginary_wavenumber_per_cm": 51, "stiff_vibrations_per_cm": [3531, 3562, 3584], "bonded_neighbours_Å": {"O78": "H149 0.98, Si66 1.66, Si85 2.03", "Si85": "O140 1.63, O120 1.63, O77 1.69, O78 2.03, Cl148 2.22", "Cl148": "Si85 2.22", "H149": "O78 0.98"}, "bader_charges_e": {"O78": -1.48, "Si85": 3.26, "Cl148": -0.77, "H149": 0.63, "sum over the atoms from the gas": -0.14}, "gap_eV": {"r²SCAN+rVV10": 5.47, "HSE06-D3(BJ)": 6.47}, "dipole_e_Å": -0.21}, {"state": "the path's end", "is": "a minimum", "energy_eV": 0.94, "lengths_Å": {"Si85–Cl148": 2.05, "O78–H149": 0.96, "Cl148–H149": 3.63, "Si85–O78": 3.08}, "stiff_vibrations_per_cm": [3351, 3778, 3812], "bonded_neighbours_Å": {"O78": "H149 0.96, Si66 1.62", "Si85": "O120 1.62, O140 1.63, O77 1.64, Cl148 2.05", "Cl148": "Si85 2.05", "H149": "O78 0.96"}, "bader_charges_e": {"O78": -1.46, "Si85": 3.27, "Cl148": -0.77, "H149": 0.62, "sum over the atoms from the gas": -0.14}, "gap_eV": {"r²SCAN+rVV10": 6.34, "HSE06-D3(BJ)": 7.47}, "dipole_e_Å": -0.07}]}, "structures": {"about": "Positions in Å of the reacting groups and the atoms that hold them, with the vacuum along +z. The minima and saddles are r²SCAN+rVV10's. The slab is periodic in its plane, so two bonded atoms may be printed a cell apart.", "the path's start": "Si66 4.19 1.03 12.49; O77 1.56 -1.05 12.98; O78 3.73 0.18 13.79; Si85 2.49 -0.74 14.26; O120 1.57 0.12 15.32; O140 3.22 -2.00 14.96; Cl148 4.03 0.75 17.29; H149 2.86 0.47 16.84", "the saddle": "Si66 4.15 0.90 12.39; O77 1.48 -0.93 13.22; O78 3.83 -0.36 13.43; Si85 2.32 -0.86 14.69; O120 1.06 -0.59 15.69; O140 3.15 -2.25 14.93; Cl148 3.55 0.42 16.02; H149 4.63 -0.68 13.89", "the path's end": "Si66 4.17 0.94 12.43; O77 1.24 -1.18 13.59; O78 3.96 -0.06 13.69; Si85 1.65 -1.49 15.15; O120 0.66 -2.45 16.01; O140 3.11 -2.19 15.18; Cl148 1.72 0.24 16.25; H149 3.73 -0.98 13.50"}, "run_times": ["search for the lowest product with the learned potential PET-MAD and D3(BJ) (149 atoms): 839 s on 16 vCPUs (AMD EPYC).", "search for the step's paths with the learned potential PET-MAD and D3(BJ) (149 atoms): 6,449 s on 16 vCPUs (AMD EPYC).", "starts for a second search with the learned potential PET-MAD and D3(BJ) (149 atoms): 447 s on 8 vCPUs (AMD EPYC).", "searches for saddles and their ends with a learned potential, and not DFT (149 atoms): 47 s on one shared H100.", "single points on a second search's paths with the learned potential PET-MAD and D3(BJ) (149 atoms): 233 s on 4 vCPUs (AMD EPYC).", "r²SCAN+rVV10 relaxation, with the learned potential PET-MAD choosing the steps, 9 runs (147 to 149 atoms): 36 to 131 s each on 16 vCPUs (AMD EPYC, Intel Xeon).", "r²SCAN+rVV10 single point, with a search for lower electronic states, 12 runs (147 to 149 atoms): 54 to 126 s each on 16 vCPUs (AMD EPYC, Intel Xeon).", "r²SCAN+rVV10 relaxation of a molecule in the DFT code, with the learned potential PET-MAD choosing the steps (2 atoms): 11 s on 8 vCPUs (AMD EPYC).", "r²SCAN+rVV10 single point of a molecule in the DFT code, with a search for lower electronic states (2 atoms): 15 s on 8 vCPUs (AMD EPYC).", "r²SCAN+rVV10 search for saddles and their ends in the DFT code, with the learned potential PET-MAD choosing the steps (149 atoms): 960 s on 16 vCPUs (AMD EPYC).", "first guesses at the step's saddles with the learned potential PET-MAD and D3(BJ) (149 atoms): 546 s on 16 vCPUs (AMD EPYC).", "relaxations with a learned potential, and not DFT (149 atoms): 83 s on one shared H100.", "checks of the proposed structures with the learned potential PET-MAD and D3(BJ) (149 atoms): 19 s on 8 vCPUs (AMD EPYC).", "rev-vdW-DF2 single point, with a search for lower electronic states, 2 runs (147 to 149 atoms): 30 to 49 s each on 16 vCPUs (AMD EPYC).", "RPBE single point, with a search for lower electronic states, 2 runs (147 to 149 atoms): 23 to 33 s each on 16 vCPUs (AMD EPYC).", "HSE06-D3(BJ) single point, with a search for lower electronic states, 2 runs (147 to 149 atoms): 15 to 23 s each on one H200.", "ωB97M-V single point, with a search for lower electronic states, 2 runs (147 to 149 atoms): 25 to 27 s each on one H200.", "rev-vdW-DF2 single point of a molecule in the DFT code, with a search for lower electronic states (2 atoms): 12 s on 8 vCPUs (AMD EPYC).", "RPBE single point of a molecule in the DFT code, with a search for lower electronic states (2 atoms): 6 s on 8 vCPUs (AMD EPYC).", "HSE06-D3(BJ) single point of a molecule in the DFT code, with a search for lower electronic states (2 atoms): 14 s on 8 vCPUs (AMD EPYC).", "ωB97M-V single point of a molecule in the DFT code, with a search for lower electronic states (2 atoms): 33 s on 8 vCPUs (AMD EPYC).", "rev-vdW-DF2 single points on 3 structures in the DFT code, with a search for lower electronic states (149 atoms): 175 s on 16 vCPUs (AMD EPYC).", "RPBE single points on 3 structures in the DFT code, with a search for lower electronic states (149 atoms): 107 s on 16 vCPUs (AMD EPYC).", "HSE06-D3(BJ) single points on 3 structures in the DFT code, with a search for lower electronic states (149 atoms): 37 s on one H200.", "ωB97M-V single points on 3 structures in the DFT code, with a search for lower electronic states (149 atoms): 75 s on one H200.", "r²SCAN+rVV10 force constants by finite differences in the DFT code, 4 runs (147 to 149 atoms): 382 to 578 s each on 16 vCPUs (AMD EPYC).", "r²SCAN+rVV10 force constants by finite differences in the DFT code (2 atoms): 27 s on 8 vCPUs (AMD EPYC).", "single points of a molecule or a capped cluster in HSE06-D3(BJ), ωB97M-V, r²SCAN+rVV10, in a triple-zeta basis, in the DFT code, 7 runs (2 to 14 atoms): 3 to 24 s each on 8 vCPUs (AMD EPYC, AMD EPYC 9755).", "CCSD(T) of a molecule or a capped cluster in a triple-zeta basis, with MP2 in a quadruple-zeta one, in the DFT code, 6 runs (12 to 14 atoms): 18 to 51 s each on 16 vCPUs (AMD EPYC, AMD EPYC 9755).", "CCSD(T) of a molecule or a capped cluster in a triple-zeta basis, with MP2 in a quadruple-zeta one, in the DFT code (2 atoms): 3 s on 8 vCPUs (AMD EPYC)."]}